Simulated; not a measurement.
{"formula": "NH4YbCl3", "space_group": "R3", "property": "relaxed structure and formation energy", "method": {"name": "r²SCAN", "program": "our DFT code", "known_error": "On oxides and halides in our tests, it missed measured formation enthalpies by 0.07 eV per atom and volumes by 1% on average. Its competing phases and elements may have used any of our builds. Put on one zero, their energies agreed within 0.13 meV per atom in nine of ten, but about one magnetic run in fifty ended in another state."}, "notes": ["A learned potential took the relaxation's first steps, and DFT finished it. No distortion of lower symmetry was looked for, except any that an order of spins or orbitals brings, so the crystal may be unstable against one.", "The values with spin–orbit coupling rest on a further run, with no atom moved. All the others leave it out. In our tests on six compounds, our DFT code and VASP differed by 0.01 eV per atom on average in the coupling's effect on the formation energy.", "The hull is built from a list of measured and predicted phases of these elements, in the same method. Most of those were relaxed by a learned potential and then loosely by DFT, which in a few left the potential's cell as it was.", "The formation energy leaves out zero-point energy, which matters with so much hydrogen, and in our tests those of compounds rich in N–H bonds lay 0.06 to 0.19 eV per atom below their measured enthalpies.", "A label such as H1 counts that element's sites, in the structure's order.", "Our list of phases has no other structure of this formula, so none was compared.", "r²SCAN binds trivalent Yb too weakly, by about 0.6 eV for each Yb atom beyond its usual error, and divalent YbCl₂ by 0.4, in our tests against measurement.", "Its two gaps alone don't show whether spin–orbit coupling has inverted the bands.", "With spin–orbit coupling a gap in r²SCAN is usually too narrow, unless the bands are inverted, so it needn't be nearer the real one than the gap without."], "caution": "Some of these results are doubtful; see the notes after them.", "values": {"formation_energy_eV_per_atom": -1.306, "energy_above_hull_meV_per_atom": 24, "cohesive_energy_eV_per_atom": 3.53, "band_gap_eV": 0.55, "gap_is_direct": false, "least_direct_gap_eV": 0.56, "density_g_per_cm3": 3.19, "volume_Å3_per_atom": 17.2, "magnetic_order": "none", "formation_energy_with_spin_orbit_eV_per_atom": -1.292, "band_gap_with_spin_orbit_eV": 0.11, "least_direct_gap_with_spin_orbit_eV": 0.12, "dimensions_of_bonding": 3, "is_polar": true, "nearest_neighbours_Å": {"N–H": 1.03, "H–Cl": 2.38, "Yb–Cl": 2.7}, "neighbours": {"N": "4 H at 1.03 Å", "H1": "1 N at 1.03 Å, facing 3 Cl at 2.76 Å (N–H···Cl 130°)", "H2": "1 N at 1.03 Å, facing 1 Cl at 2.38 Å (N–H···Cl 165°)", "Yb": "6 Cl (3 at 2.70 and 3 at 2.73 Å) [YbCl₆ octahedron, angles 84 to 104°]", "Cl": "1 H at 2.38 Å (bonded to another atom) and 2 Yb at 2.70 and 2.73 Å (Yb–Cl–Yb 165°)"}, "lowest_mixture_of_other_formulas": [{"formula": "NH4Cl", "space_group": "P-43m", "share_of_atoms": 0.444, "formation_energy_eV_per_atom": -0.664, "structure_is_from": "the Materials Project"}, {"formula": "Yb6Cl13", "space_group": "C2/c", "share_of_atoms": 0.352, "formation_energy_eV_per_atom": -2.658, "structure_is_from": "the Materials Project"}, {"formula": "NH4Cl·NH3", "space_group": "Pca2_1", "share_of_atoms": 0.185, "formation_energy_eV_per_atom": -0.538, "structure_is_from": "OQMD"}, {"formula": "H2", "share_of_atoms": 0.018}], "energy_above_that_mixture_meV_per_atom": 24}, "structure": {"cell": {"a": 7.38, "c": 9.845}, "sites": [["N", "3a", 0, 0, 0], ["H", "3a", 0, 0, 0.1041], ["H", "9b", 0.133, 0.001, 0.9671], ["Yb", "3a", 0, 0, 0.4594], ["Cl", "9b", 0.0072, 0.4577, 0.951]], "relaxed_in": "r²SCAN", "before_relaxation": {"source": "a calculated one from the Open Quantum Materials Database", "space_group": "R3", "cell": {"a": 7.23, "c": 10.057}, "sites": [["N", "3a", 0, 0, 0], ["H", "3a", 0, 0, 0.103], ["H", "9b", 0.1403, 0.0067, 0.9678], ["Yb", "3a", 0, 0, 0.4352], ["Cl", "9b", 0.0038, 0.4467, 0.9309]]}}, "notes_on_the_results": {"notes": ["With a gap as narrow as this crystal's, r²SCAN can put the wrong valley lowest, as it does in Ge.", "Through its 6 Cl, Yb shares corners with 6 Yb (Yb–Cl–Yb 165°). That count leaves out N.", "The formation energy is relative to N₂ molecules, H₂ molecules, fcc Yb and Cl₂ molecules.", "No moments survive from a start with parallel spins.", "The band gap is indirect, from a point near k = (0, 0, 0.48) to Γ. The least direct gap lies at Γ. r²SCAN puts ytterbium's filled 4f states too high, so the real gap may be much wider than r²SCAN's. Here k is in the reciprocal axes of the conventional cell."]}, "run_times": {"relaxation_and_ground_state": ["The learned potential PET-MAD, first guess at the structure, which DFT may not use (9 atoms): 11 s on 4 vCPUs (Intel Xeon).", "Our DFT code, r²SCAN single point, 3 runs (9 atoms): from 7 s (81 k-points) to 13 s (256 k-points) on 4 vCPUs (Intel Xeon), summing to 29 s.", "Our DFT code, r²SCAN relaxation (9 atoms, 112 k-points, 5 steps): 17 s on 4 vCPUs (Intel Xeon).", "Our DFT code, r²SCAN relaxation (9 atoms, 250 k-points, 2 steps): 8 s on 16 vCPUs (Intel Xeon).", "Our DFT code, r²SCAN single point with band energies (9 atoms, 175 k-points, bands at 149 k-points): 9 s on 16 vCPUs (Intel Xeon).", "Our DFT code, r²SCAN single point with band energies (9 atoms, 175 k-points, bands at 10 k-points): 15 s on 4 vCPUs (Intel Xeon).", "Our DFT code, r²SCAN+SOC single point with band energies, 2 runs (9 atoms, 81 k-points): 8 s (bands at 10 k-points) and 8 s (with a search for the band edges over many further k-points) on 16 vCPUs (Intel Xeon).", "Together these used 14 vCPU-minutes."]}}